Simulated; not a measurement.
{"film": "amorphous Ga–Zn oxide (Ga:Zn = 5:1)", "defect": "an oxygen vacancy", "method": "Plane-wave PAW DFT in VASP 6.6.1, with the potentials In_d, Ga_d_GW, Zn, O and H, at 450 eV, in a periodic amorphous cell of about 72 metal atoms, made self-consistent at the one k-point (¼, ¼, ¼). Each run begins with a rough one in PBEsol, which in a charged cell gives a BRMIX warning, as it starts from neutral atoms. Every run is a single point at a structure that r²SCAN relaxed in our DFT code, in a cell that a learned potential had quenched. A defect's structure is a minimum from a search about one site. It needn't be the lowest there, nor its charge the stable one. The cell has one defect for about 100 O, and a uniform background cancels any charge. Its O are matched to the perfect film's by the least movement, which also names any vacant site, and a distance from the defect is from the nearest of that site and its H. r²SCAN and LAK are meta-GGAs, and HSE06 is a screened hybrid. A shift is a core electron's binding energy, as XPS sees it, less its element's mean in the perfect cell. An initial-state shift has no hole, and is that of the depth of r²SCAN's 1s level, for the metals too. A shift with the hole comes from the cost in total energy of taking an electron from one atom's O 1s, In 3d, Ga 2p or Zn 2p shell and out of the cell, while the valence electrons relax, without spin, and the atoms and the other core electrons are held. That cost less the 1s level's depth is set against its mean over eight O, or two atoms of that metal, drawn at random from the perfect cell, and the difference is added to the initial-state shift. A defect's cell is aligned with the perfect one on the levels of the half of the atoms that lie furthest from the defect. The atoms described are any hydroxyl's O, the nearest metal to any H on metal and, where electrons are trapped, the nearby metal or pair of metals whose spheres gain most s electrons in r²SCAN. Beside an H, those must also match the metals that hold the electrons in our DFT code. If that leaves no O or no metal, the most changed one is added, which is that within 4 Å whose 1s level the defect moves most, up or down. In, Ga and Zn count as bonded to O within 2.65, 2.35 and 2.5 Å, and to H within 2.45, 2.2 and 2.25, and H to O within 1.3.", "film's_making": "The film is modelled by 8 cubic, periodic and stoichiometric cells of 174 atoms, with no surface and no hydrogen of their own. A learned potential cooled each from a melt, at 10 K/ps from 1,900 to 700 K, at no pressure. r²SCAN relaxed the cells to zero pressure, though a cube keeps a shear stress of about 1 GPa, and aged them: it put a vacancy (neutral, and +2) or a proton at each O, or a hydride beside each metal atom, relaxed, undid that and relaxed again, and kept any form that was over 0.04 eV lower with no O–O or metal–metal bond. A wider search can still find lower ones. A sputtered or ALD film isn't made so, and its structure may differ.", "known_errors": "An initial-state shift can have the wrong sign beside a defect: in our first 450 or so defects, r²SCAN's hole added 0.4 to 1.0 eV at a hydroxyl, and took 0.3 to 1.0 eV from a metal with trapped electrons, 0.2 ± 0.1 from a hydride's metal and 0.1 ± 0.2 from an O beside a vacancy. Beside a charged defect that was alone, with no free carriers, the shifts would be roughly 0.2 eV higher for each positive charge and lower for each negative one, which can be 100% of them, and that isn't added. The few drawn atoms leave the zero of the shifts with a hole unsure by about 0.04 eV, or 8% of a shift of 0.5 eV. In five defects' cells, a cutoff of 600 eV or four k-points moved r²SCAN's shifts by at most 0.01 eV, or 2% of their mean size. Between gases, such shifts were within about 5% of those of PySCF with all electrons, though each metal had only two or three gases. No larger cell was tried, and no second code has repeated a film.", "lab_check": "Against hydroxyls' measured O 1s shifts in eight crystalline hydroxides and oxyhydroxides, r²SCAN's were 14% (0.16 eV) off on average, mostly too small, which passes our bar of 25%. LAK's and HSE06's were 12% off. In amorphous InGaZnO₄, ZnGa₂O₄ and ZnAl₂O₄, seven separations of O 1s from a metal's line, less the same in that metal's own oxide, were 92% (0.23 eV) off in r²SCAN, which misses that bar, though the sources themselves scatter by 0.1 to 0.3 eV. The shifts of metal–metal bonds in GaSe and InSe had the right sign and were 33% too small, but are too few for a test. No shift at a vacancy or a hydride was checked.", "series": "XPS shifts: oxygen vacancies in amorphous Ga–Zn oxide (Ga:Zn = 5:1)", "cell": {"name": "cell 2, site 115", "atoms_with_no_defect": "Ga60 Zn12 O102", "side_Å": 12.89, "film's_density_g/cm³": 5.2}, "charge": "+2", "metals_about_the_vacant_site_in_the_perfect_film": "Ga3", "atoms_within_4_Å_of_the_defect_or_described_below,_by_their_numbers_in_this_cell,_xyz_in_Å": "the vacant site: 0.00 0.00 0.00; O 163: -1.84 -0.69 0.58; O 78: 1.91 0.57 0.78; Ga 40: 0.52 1.16 1.88; Ga 48: 2.09 -0.92 -0.33; Ga 19: -1.88 -1.30 -1.17; O 79: 1.69 -0.36 -2.01; O 133: -1.58 2.28 -0.15; Ga 38: -2.45 1.09 0.95; O 161: 1.66 -2.21 0.86; O 92: -1.93 0.29 -2.18; O 72: -1.29 1.43 2.32; O 106: -0.63 -2.20 -2.17; O 83: 0.48 -0.09 3.24; O 75: 1.89 2.60 -1.38; Ga 21: -2.08 -2.28 1.65; O 100: 0.91 2.96 1.64; Ga 42: -2.10 2.13 -1.89; Zn 68: 2.56 2.47 0.38; Zn 62: 1.82 -1.32 2.80; Ga 29: 2.55 1.21 -2.38; O 101: -1.97 -3.15 -0.26; Zn 66: 0.73 -1.63 -3.41", "atoms": [{"line": "O 1s of atom 79", "is": "the most changed O within 4 Å", "neighbours_(and_how_many_O_each_metal_has)": "Ga at 1.82 Å (4 O), Ga at 1.83 Å (4 O), Zn at 2.11 Å (5 O)", "from_the_defect_Å": 2.65, "in_the_perfect_film": "Ga at 1.84 Å (4 O), Ga at 1.86 Å (4 O), Ga at 2.16 Å (5 O), Zn at 2.29 Å (5 O)", "moved_from_there_Å": 0.65, "initial-state_shift_in_r²SCAN_eV": -0.17, "of_which_the_change_from_the_perfect_film_eV": -0.45, "shift_with_the_hole_eV": {"r²SCAN": -0.23, "LAK": -0.23, "HSE06": -0.24}}, {"line": "Ga 2p of atom 19", "is": "the most changed metal within 4 Å", "neighbours": "O at 1.84, 1.86, 1.89, 1.96 and 2.06 Å; nearest metal Ga at 2.84 Å", "from_the_defect_Å": 2.56, "in_the_perfect_film": "O at 1.85, 1.87, 1.89 and 1.97 Å; nearest metal Ga at 3.03 Å", "moved_from_there_Å": 0.61, "initial-state_shift_in_r²SCAN_eV": -0.21, "of_which_the_change_from_the_perfect_film_eV": -0.34, "shift_with_the_hole_eV": {"r²SCAN": -0.2, "LAK": -0.21, "HSE06": -0.2}}], "other_atoms_within_4_Å": {"columns": "the atom (and its neighbours), its distance from the defect in Å, its initial-state shift in r²SCAN, and the change in that from the perfect film, in eV", "rows": ["O 163 (Ga3, was Ga4) 2.05 0.21 -0.06", "O 78 (Ga2Zn) 2.14 0.21 0.15", "Ga 40 (4 O) 2.27 0.34 0.16", "Ga 48 (4 O) 2.31 0.18 0.20", "O 133 (Ga2Zn) 2.77 -0.18 -0.07", "Ga 38 (4 O, was 5 O) 2.84 0.20 0.14", "O 161 (Ga2Zn) 2.90 0.18 0.29", "O 92 (Ga3) 2.93 -0.20 -0.17", "O 72 (Ga3, was Ga4) 3.02 -0.08 0.04", "O 106 (Ga2Zn) 3.15 -0.49 -0.29", "O 83 (Ga2Zn) 3.28 -0.13 0.07", "O 75 (Ga2Zn) 3.50 0.16 -0.14", "Ga 21 (5 O) 3.50 0.19 -0.01", "O 100 (Ga2Zn2) 3.51 0.31 -0.16", "Ga 42 (4 O) 3.54 -0.66 -0.05", "Zn 68 (4 O) 3.57 0.53 0.14", "Zn 62 (4 O) 3.59 0.36 0.09", "Ga 29 (4 O) 3.69 -0.07 -0.21", "O 101 (Ga3Zn, was Ga3) 3.72 -0.40 0.02", "Zn 66 (5 O) 3.85 -0.78 -0.33"]}, "initial-state_shifts_in_r²SCAN_of_the_cell's_101_O": {"mean_change_from_the_perfect_film_of_the_12_within_4_Å_eV": -0.06, "greatest_eV": {"here": 0.99, "at_the_same_sites_in_the_perfect_film": 0.72}, "number_over_+0.8_eV": {"here": 3, "at_the_same_sites_in_the_perfect_film": 0}}, "rough_addition_to_the_shifts_beside_the_defect_if_it_were_alone,_with_no_background_or_free_carriers,_as_a_point_charge_in_the_film's_calculated_static_permittivity_eV": 0.47, "mean_seconds_for_one_hole_on_16_vCPUs,_with_the_last_two_starting_from_r²SCAN's_orbitals": {"the start in PBEsol": 270, "r²SCAN": 304, "LAK": 322, "HSE06": 2568}, "run_times": ["r²SCAN ground state, with core levels and field gradients, in VASP, 2 runs (173 to 174 atoms): 493 to 566 s each on 16 vCPUs (Intel Xeon).", "single points with a core hole in r²SCAN, then LAK, then HSE06, in VASP, 2 runs (173 atoms): 3,380 to 3,553 s each on 16 vCPUs (Intel Xeon).", "LAK ground state, with core levels and field gradients, in VASP (173 atoms): 720 s on 16 vCPUs (AMD EPYC).", "HSE06 ground state, with core levels and field gradients, in VASP (173 atoms): 4,105 s on 16 vCPUs (AMD EPYC)."]}